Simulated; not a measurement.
{"formula": "CaWO4", "space_group": "I4_1/a", "property": "the gap in a hybrid made for molecules, with unscreened exchange at long range", "method": {"name": "a long-range corrected hybrid, starting from the crystal as relaxed in r²SCAN", "program": "dft", "settings": {"hybrid": "CAM-B3LYP"}, "run_in": "CAM-B3LYP", "as_run": ["The DFT code calculated the crystal as relaxed in r²SCAN, with no atom moved, in CAM-B3LYP, which has 19% exact exchange at short range and 65% at long range, with parameters fitted to molecules."], "in_general": "CAM-B3LYP (Yanai et al., 2004) and LC-ωPBE (Vydrov and Scuseria, 2006) lack a crystal's screening. Spin–orbit coupling and zero-point motion are left out. Allowing for those, in our tests CAM-B3LYP's gaps were 1 to 3 eV too wide in semiconductors and main-group oxides, and LC-ωPBE's 4 to 5, reaching 5 and 7 with partly filled d shells. CAM-B3LYP was within about 1 eV in alkali halides and alkaline-earth fluorides. The DFT code gives the levels and the moments. Our own scripts find the band edges, taking levels between the k-mesh's points from a like hybrid of shorter range."}, "notes": ["The DFT code calculated the crystal as relaxed in r²SCAN, with no atom moved, in CAM-B3LYP, which has 19% exact exchange at short range and 65% at long range, with parameters fitted to molecules."], "values": {"band_gap_by_CAM-B3LYP_in_eV": 8.92}, "structure": {"origin_choice": 2, "cell": {"a": 5.241, "c": 11.345}, "sites": [["Ca", "4a", 0, 0.25, 0.125], ["W", "4b", 0, 0.25, 0.625], ["O", "16f", 0.1539, 0.0086, 0.7109]], "relaxed_in": "r²SCAN", "starting_structure": "a measured one from the Crystallography Open Database"}, "notes_on_the_results": {"notes": ["Band gap (CAM-B3LYP): 8.92 eV, direct, at Γ. r²SCAN's own gap is 4.60 eV, and direct."]}, "run_times": {"this_calculation": ["CAM-B3LYP single point (12 atoms, 32 k-points): 12 s on 16 vCPUs (Intel Xeon).", "The DFT code, double-range-separated hybrid single point with band energies (12 atoms, 32 k-points, bands at 3 k-points): 16 s on 16 vCPUs (AMD EPYC).", "Together these used 7.5 vCPU-minutes."]}}